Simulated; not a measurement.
{"formula": "Bi4In9Ga3S24", "space_group": "Pm", "property": "refractive index and optical absorption", "method": {"name": "r²SCAN with spin–orbit coupling, by independent particles, with the shift that would give HSE06's gap without the coupling, and without excitons, local fields or phonons", "program": "dft", "known_error": "In our tests it missed 15 measured gaps of compounds of Tl, Pb or Bi by 0.4 eV on average, mostly too low, and eight refractive indices were 4% too high."}, "notes": ["Each transition is smeared by 0.1 eV, which limits how well an onset is placed.", "Local fields would lower the index and the absorption most for light polarised perpendicular to its layers. In our tests on four layered semiconductors, that index less the one within the layers was 0.2 to 0.6 too high, so a large birefringence may be half the real one, and a small one many times too small or of the wrong sign.", "The remaining notes are on the crystal's structure and ground state.", "Without spin–orbit coupling, the gap in r²SCAN+rVV10 of a compound of Pb, Bi or Po can be far wider than the real one, as it is in PbTe and Bi₂Te₃.", "With spin–orbit coupling a gap in r²SCAN+rVV10 is usually too narrow, so it needn't be nearer the real one than the gap without."], "caution": "The crystal's structure or ground state is in some doubt; see the notes after the results.", "structure": {"cell": {"a": 12.345, "b": 3.821, "c": 20.075, "beta": 96.37}, "sites": [["Bi", "1a", 0, 0, 0], ["Bi", "1a", 0.5055, 0, 0.4981], ["Bi", "1b", 0.19, 0.5, 0.4059], ["Bi", "1b", 0.6837, 0.5, 0.9066], ["In", "1a", 0.1959, 0, 0.5736], ["In", "1a", 0.2139, 0, 0.1772], ["In", "1a", 0.2768, 0, 0.7919], ["In", "1a", 0.6892, 0, 0.074], ["In", "1a", 0.7188, 0, 0.6741], ["In", "1b", 0.4852, 0.5, 0.7256], ["In", "1b", 0.5025, 0.5, 0.3315], ["In", "1b", 0.9775, 0.5, 0.2276], ["In", "1b", 0.9936, 0.5, 0.8331], ["Ga", "1a", 0.7731, 0, 0.2853], ["Ga", "1b", 0.4179, 0.5, 0.1193], ["Ga", "1b", 0.9257, 0.5, 0.6195], ["S", "1a", 0.0764, 0, 0.459], ["S", "1a", 0.0806, 0, 0.7744], ["S", "1a", 0.1045, 0, 0.28], ["S", "1a", 0.3338, 0, 0.0719], ["S", "1a", 0.3509, 0, 0.6789], ["S", "1a", 0.3803, 0, 0.381], ["S", "1a", 0.5708, 0, 0.9598], ["S", "1a", 0.5903, 0, 0.2731], ["S", "1a", 0.6117, 0, 0.7779], ["S", "1a", 0.843, 0, 0.5712], ["S", "1a", 0.8417, 0, 0.1814], ["S", "1a", 0.8733, 0, 0.8833], ["S", "1b", 0.0864, 0.5, 0.1245], ["S", "1b", 0.1087, 0.5, 0.633], ["S", "1b", 0.1142, 0.5, 0.9469], ["S", "1b", 0.3159, 0.5, 0.522], ["S", "1b", 0.3494, 0.5, 0.2231], ["S", "1b", 0.3825, 0.5, 0.8399], ["S", "1b", 0.5923, 0.5, 0.6216], ["S", "1b", 0.6007, 0.5, 0.1318], ["S", "1b", 0.6205, 0.5, 0.4459], ["S", "1b", 0.8105, 0.5, 0.0232], ["S", "1b", 0.8514, 0.5, 0.7216], ["S", "1b", 0.8573, 0.5, 0.3325]], "relaxed_in": "r²SCAN+rVV10", "starting_structure": "a calculated one from the Materials Project"}, "values": {"refractive_index_at_long_wavelengths": 2.74, "electronic_permittivity": 7.5, "refractive_index_at_589_nm": 3.04, "refractive_index_at_589_nm_by_polarisation": {"at 4° from a": 2.98, "nearly perpendicular to the ab plane": 3.02, "along b": 3.13}, "birefringence_at_long_wavelengths": 0.094, "birefringence_at_589_nm": 0.146, "abbe_number": null, "onset_of_direct_absorption_at_1_per_μm_eV": 2.47, "onset_above_band_gap_eV": 0.1, "onset_of_direct_absorption_at_10_per_μm_eV": 2.79, "direct_absorption_at_589_nm_per_μm": 0, "efficiency_of_an_ideal_solar_cell_0.5_μm_thick_by_direct_absorption_percent": 12.9}, "ground_state": {"method": "r²SCAN+rVV10", "program": "dft", "energy_above_hull_meV_per_atom": 2, "magnetic_order": "none"}, "notes_on_the_results": {"notes": ["Every transition is moved up by 0.47 eV, which without the coupling would make the least direct gap 2.72 eV, as in HSE06. The coupling narrows r²SCAN's least direct gap by 0.34 eV, to 1.90 eV, which the shift makes 2.38 eV. It narrows r²SCAN's band gap by 0.31 eV, and the same change turns the 2.68 eV in HSE06 into 2.37 eV. The calculated cell is nearly 2 copies of a smaller one, whose bands it folds together, so the least direct gap here may be an indirect gap of that smaller cell.", "The polarisations' onsets lie close together: their spread, from where one reaches 1 per μm to where all do, is 0.06 eV.", "Up to 9 eV, the mean ε₂, smoothed by 0.1 eV, has a peak of 10 at 5.2 eV.", "The mean index rises by 0.4301 from 656 to 486 nm, for an Abbe number of 4.8, which doesn't count, since the crystal absorbs at or near those wavelengths.", "Sunlight (AM1.5G) offers 7.9 mA/cm² above the band gap of 2.37 eV, of which a film 500 nm thick on a mirror, with no reflection at its front, absorbs 6.8. With only the radiative loss of a perfect absorber with that gap, a film's efficiency would be 12.9%.", "Without the coupling, by the same functional and shift, absorption would reach 1 per μm at 2.92 eV, which is 0.24 eV above its band gap of 2.68 eV; the spread between polarisations would be 0.12 eV; the index at 589 nm would be 2.93; a film's efficiency would be 5.7%.", "The remaining notes are on the crystal's structure and ground state.", "The ground state's band edges weren't searched for again with spin–orbit coupling, so its gap with that may be too wide."]}, "run_times": {"this_property": ["r²SCAN single point (40 atoms, 10 k-points): 37 s on 4 vCPUs (AMD EPYC).", "r²SCAN single point (40 atoms, 42 k-points): 26 s on 16 vCPUs (AMD EPYC).", "r²SCAN single point with band energies, 3 runs (40 atoms, 10 k-points): from 45 s (bands at 42 k-points) to 49 s (bands at 48 k-points) on 16 vCPUs (AMD EPYC), summing to 2.3 min.", "HSE06 single point with band energies (40 atoms, 6 k-points, bands at 9 k-points): 74 s on 32 vCPUs (AMD EPYC).", "r²SCAN+SOC single point with band energies (40 atoms, 10 k-points, with a search for the band edges over many further k-points): 76 s on 16 vCPUs (AMD EPYC).", "r²SCAN+SOC single point with independent-particle optics (40 atoms, 21 k-points, 168-point k-mesh for the optics, 706 bands): 22 min on 16 vCPUs (AMD EPYC).", "r²SCAN single point with independent-particle optics, 2 runs (40 atoms, 353 bands): 81 s (20 k-points, 10-point k-mesh for the optics, k·p interpolation between the k-points) and 4.1 min (21 k-points, 168-point k-mesh for the optics) on 16 vCPUs (AMD EPYC).", "Together these used 9.2 vCPU-hours."]}}